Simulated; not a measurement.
{"material": "amorphous Y₀.₉Al₀.₁O₁.₅ on InGaAs₂", "family": "amorphous insulators on silicon, germanium and other cubic channels", "design": {"channel": "InGaAs2", "host": "Y", "guest": "Al", "share": 0.1, "nitrogen": 0}, "what": "one cell of amorphous Y₀.₉Al₀.₁O₁.₅", "formula": "Al4Y36O60", "method": "Quenched from the melt with the learned potential PET-MAD, which also gave the vibrations, and relaxed with its cell in r²SCAN (our DFT code). The gap with vibrations is from one snapshot, so its difference from the gap at rest is noisy. A gap is at Γ. It passes over one filled level for every 20 anions, and up to as many empty ones that are spread over fewer than ten atoms. The optical permittivity is from r²SCAN in VASP.", "check_against_measurements": {"summary": "This method failed its check, against internal photoemission from one group on 12 channels and photoemission from seven groups on silicon. Between channels, a change in the insulator's conduction edge over the channel's valence edge was 0.68 eV off (root mean square), where 0.5 was allowed and predicting no change gives 0.70. A change of insulator was 0.69 eV off for electrons, against 0.64, and 0.87 for holes, against 0.92. Without silica, both were about twice as far off as predicting no change. Against internal photoemission, the conduction edges of insulators other than silica lay 0.5 eV too low on silicon, on average, and 0.5 eV too high on germanium. Barriers for holes were 0.7 eV too high on average, and Al₂O₃'s and HfO₂'s on silicon 0.9 to 2.3 eV too high. Nine of the alloy channels weren't compared, SiGe among them. The channel's gap, which the barrier for electrons subtracts, is unchecked, as are the density, the permittivity and the bonds.", "properties": {}}, "caveats": ["By our own rule, a cell is partly crystallised if its cations' strongest Bragg peak is over half a perfect crystal's. Glassy ones have 0.15 to 0.4 of it, and some lie between.", "The hybrid's gaps of these glasses can miss those of real films by about 2 eV either way. Silica's is 9.9 eV against a measured 8.9 (Afanas'ev and Stesmans, 2000)."], "quench_ps": 13.8, "partly_crystallised": false, "density_g_cm3": 4.725, "optical_permittivity_zz": 3.615, "gap_ev": {"r2scan": 3.495, "hse06": 4.48, "dielectric_dependent_pbe0": 5.445, "dielectric_dependent_pbe0_with_vibrations": 5.487}, "cations": {"Al": {"anions_around": 4.0, "median_bond_angstrom": 1.769}, "Y": {"anions_around": 6.278, "median_bond_angstrom": 2.291}}, "largest_force_left_ev_angstrom": 0.038, "structure_from_learned_potential": {"lattice_angstrom": [[11.428, 0.0, 0.0], [0.0, 11.428, 0.0], [0.0, 0.0, 11.428]], "sites_fractional": [["Al", 0.0736, 0.727, 0.9725], ["Y", 0.4782, 0.7997, 0.4644], ["Al", 0.6957, 0.2655, 0.9456], ["Y", 0.4204, 0.5454, 0.6434], ["Y", 0.6477, 0.4228, 0.4712], ["O", 0.5451, 0.7296, 0.2956], ["O", 0.8466, 0.9076, 0.7958], ["Y", 0.4208, 0.5566, 0.298], ["O", 0.9759, 0.3907, 0.8338], ["O", 0.0093, 0.1344, 0.7802], ["O", 0.0903, 0.7646, 0.1241], ["O", 0.1581, 0.6048, 0.9246], ["O", 0.0693, 0.8967, 0.3304], ["Y", 0.2013, 0.2498, 0.2145], ["O", 0.4377, 0.1986, 0.2876], ["O", 0.0064, 0.1176, 0.5492], ["O", 0.0845, 0.6619, 0.3768], ["O", 0.3873, 0.8164, 0.6825], ["Y", 0.6718, 0.5492, 0.1434], ["O", 0.5911, 0.4478, 0.2815], ["Y", 0.1625, 0.1992, 0.647], ["O", 0.1786, 0.287, 0.8174], ["Al", 0.9255, 0.434, 0.4872], ["O", 0.8285, 0.9134, 0.0892], ["Y", 0.1461, 0.0223, 0.4484], ["O", 0.7753, 0.8045, 0.5588], ["Y", 0.8606, 0.1191, 0.4287], ["Y", 0.3922, 0.0185, 0.6776], ["O", 0.327, 0.0647, 0.8556], ["O", 0.0468, 0.8329, 0.585], ["O", 0.2771, 0.4131, 0.3056], ["O", 0.0472, 0.3963, 0.5847], ["O", 0.1993, 0.0109, 0.6398], ["Y", 0.9984, 0.9702, 0.1752], ["O", 0.8427, 0.2196, 0.0326], ["Y", 0.5761, 0.0945, 0.3639], ["Y", 0.7746, 0.7891, 0.9272], ["Y", 0.2225, 0.7698, 0.5808], ["O", 0.2136, 0.1985, 0.4294], ["O", 0.7577, 0.266, 0.8046], ["Y", 0.6028, 0.2282, 0.6854], ["O", 0.1091, 0.0748, 0.0542], ["O", 0.8343, 0.9431, 0.3449], ["O", 0.8227, 0.5423, 0.5278], ["O", 0.8565, 0.4854, 0.1396], ["Y", 0.1489, 0.4722, 0.7784], ["Y", 0.7333, 0.0797, 0.1227], ["Y", 0.9267, 0.7868, 0.4422], ["O", 0.3187, 0.663, 0.4231], ["O", 0.4009, 0.8099, 0.9452], ["Y", 0.3832, 0.2814, 0.4523], ["O", 0.5447, 0.2955, 0.8644], ["O", 0.2222, 0.5761, 0.6262], ["Y", 0.8691, 0.4948, 0.9395], ["O", 0.3112, 0.92, 0.1627], ["O", 0.3417, 0.6724, 0.1603], ["O", 0.7448, 0.5982, 0.8382], ["O", 1.0, 0.1436, 0.2786], ["O", 0.9289, 0.6742, 0.9787], ["Y", 0.471, 0.8262, 0.1298], ["Y", 0.9859, 0.6042, 0.2142], ["Y", 0.4949, 0.3073, 0.1387], ["O", 0.6252, 0.813, 0.7914], ["O", 0.7647, 0.1198, 0.6044], ["O", 0.4404, 0.4575, 0.4765], ["O", 0.4719, 0.632, 0.819], ["Y", 0.7021, 0.9496, 0.6692], ["Y", 0.9044, 0.3089, 0.2115], ["Y", 0.1701, 0.5058, 0.4432], ["Y", 0.0349, 0.2261, 0.9482], ["O", 0.6534, 0.7311, 0.0753], ["O", 0.6055, 0.1845, 0.045], ["O", 0.5418, 0.9725, 0.5089], ["O", 0.1101, 0.8508, 0.8866], ["O", 0.5529, 0.6591, 0.5627], ["O", 0.3258, 0.2696, 0.0667], ["O", 0.5619, 0.0583, 0.744], ["O", 0.8292, 0.315, 0.4844], ["O", 0.5738, 0.2478, 0.4895], ["Y", 0.2478, 0.9556, 0.9824], ["Y", 0.7236, 0.8231, 0.241], ["Al", 0.4765, 0.7835, 0.8096], ["Y", 0.7175, 0.6494, 0.6497], ["O", 0.2932, 0.8884, 0.4431], ["O", 0.0641, 0.3317, 0.1136], ["O", 0.7397, 0.1816, 0.2816], ["O", 0.3662, 0.2176, 0.6448], ["O", 0.594, 0.968, 0.2104], ["O", 0.4904, 0.499, 0.0613], ["Y", 0.0213, 0.9479, 0.7401], ["Y", 0.2226, 0.7854, 0.2775], ["O", 0.3446, 0.4544, 0.8236], ["Y", 0.3472, 0.6018, 0.9731], ["Y", 0.3572, 0.2552, 0.8749], ["Y", 0.5801, 0.4806, 0.8611], ["Y", 0.8944, 0.2497, 0.6808], ["O", 0.9957, 0.4438, 0.348], ["O", 0.6012, 0.4467, 0.6665], ["O", 0.8406, 0.6856, 0.2885], ["O", 0.6984, 0.4139, 0.9986]]}, "structure_after_r2scan": {"lattice_angstrom": [[11.813, -0.008, 0.182], [-0.008, 11.707, -0.046], [0.182, -0.046, 10.85]], "sites_fractional": [["Al", 0.0797, 0.7148, 0.9551], ["Y", 0.4535, 0.8005, 0.4731], ["Al", 0.7318, 0.2778, 0.9587], ["Y", 0.4158, 0.5502, 0.6392], ["Y", 0.6502, 0.4035, 0.4646], ["O", 0.5374, 0.7317, 0.2996], ["O", 0.8412, 0.9243, 0.8106], ["Y", 0.4266, 0.5559, 0.2948], ["O", 0.9826, 0.3858, 0.8384], ["O", 0.0015, 0.1456, 0.77], ["O", 0.0909, 0.7699, 0.1082], ["O", 0.158, 0.5873, 0.9415], ["O", 0.0633, 0.9053, 0.3232], ["Y", 0.2427, 0.2651, 0.2281], ["O", 0.4386, 0.2207, 0.2798], ["O", 0.0089, 0.1324, 0.5276], ["O", 0.0764, 0.6744, 0.373], ["O", 0.3858, 0.8254, 0.6909], ["Y", 0.692, 0.5593, 0.1556], ["O", 0.6021, 0.4495, 0.2772], ["Y", 0.1608, 0.1942, 0.6428], ["O", 0.1775, 0.2825, 0.8203], ["Al", 0.9259, 0.4369, 0.4744], ["O", 0.8236, 0.9032, 0.0948], ["Y", 0.1425, 0.0095, 0.4578], ["O", 0.7868, 0.7908, 0.5815], ["Y", 0.8516, 0.1104, 0.4223], ["Y", 0.3967, 0.0234, 0.6809], ["O", 0.3374, 0.0658, 0.8731], ["O", 0.0422, 0.8606, 0.5908], ["O", 0.2777, 0.4213, 0.3276], ["O", 0.0389, 0.4083, 0.5797], ["O", 0.1968, 0.0145, 0.6612], ["Y", 0.9945, 0.9495, 0.1486], ["O", 0.8593, 0.239, 0.0298], ["Y", 0.5543, 0.0924, 0.3535], ["Y", 0.7719, 0.7844, 0.9264], ["Y", 0.2054, 0.7851, 0.6348], ["O", 0.2295, 0.1815, 0.428], ["O", 0.7582, 0.3006, 0.8016], ["Y", 0.6096, 0.2252, 0.7005], ["O", 0.0796, 0.0244, 0.9819], ["O", 0.8167, 0.9311, 0.3761], ["O", 0.8098, 0.5219, 0.5227], ["O", 0.8726, 0.484, 0.1307], ["Y", 0.1493, 0.4668, 0.7831], ["Y", 0.7534, 0.0814, 0.1299], ["Y", 0.9279, 0.7961, 0.4498], ["O", 0.3183, 0.6538, 0.4276], ["O", 0.3999, 0.8014, 0.9455], ["Y", 0.388, 0.2863, 0.4655], ["O", 0.5315, 0.3049, 0.8752], ["O", 0.2105, 0.591, 0.6396], ["Y", 0.8682, 0.4962, 0.9262], ["O", 0.3092, 0.9169, 0.1617], ["O", 0.3373, 0.6737, 0.1642], ["O", 0.741, 0.5992, 0.8377], ["O", 0.9285, 0.1132, 0.2257], ["O", 0.9351, 0.6744, 0.9576], ["Y", 0.4727, 0.8242, 0.1303], ["Y", 0.9833, 0.6139, 0.2057], ["Y", 0.5191, 0.3172, 0.1154], ["O", 0.6242, 0.8143, 0.7954], ["O", 0.7683, 0.1274, 0.6148], ["O", 0.4567, 0.4547, 0.4731], ["O", 0.4754, 0.6281, 0.8186], ["Y", 0.7071, 0.9486, 0.6741], ["Y", 0.922, 0.3126, 0.218], ["Y", 0.1642, 0.5275, 0.4475], ["Y", 0.0409, 0.2195, 0.9498], ["O", 0.6542, 0.73, 0.0787], ["O", 0.6382, 0.1883, 0.0386], ["O", 0.5202, 0.9713, 0.5039], ["O", 0.1342, 0.8143, 0.844], ["O", 0.5407, 0.6744, 0.5724], ["O", 0.3438, 0.2951, 0.0654], ["O", 0.5645, 0.0567, 0.7441], ["O", 0.8497, 0.3107, 0.4416], ["O", 0.566, 0.2398, 0.5017], ["Y", 0.2542, 0.9356, 0.9706], ["Y", 0.7128, 0.8266, 0.2547], ["Al", 0.481, 0.777, 0.8062], ["Y", 0.7044, 0.6395, 0.6428], ["O", 0.2736, 0.8741, 0.4586], ["O", 0.0853, 0.2891, 0.134], ["O", 0.7121, 0.1679, 0.299], ["O", 0.3592, 0.2131, 0.6533], ["O", 0.5949, 0.9657, 0.2014], ["O", 0.4903, 0.5084, 0.0674], ["Y", 0.0171, 0.961, 0.7731], ["Y", 0.2172, 0.7834, 0.2808], ["O", 0.3367, 0.4556, 0.8128], ["Y", 0.3475, 0.5956, 0.9758], ["Y", 0.3536, 0.2593, 0.8687], ["Y", 0.5837, 0.4808, 0.8644], ["Y", 0.8989, 0.2589, 0.6718], ["O", 0.0045, 0.461, 0.3356], ["O", 0.5987, 0.4533, 0.662], ["O", 0.8326, 0.686, 0.2791], ["O", 0.6983, 0.4187, 0.0117]]}, "run_times": ["r²SCAN and HSE06 on the channel's crystal in our DFT code (8 atoms): 279 s on 16 vCPUs (AMD EPYC).", "melt, quench and vibrations of the glass with PET-MAD, 6 runs (100 atoms): 1,407 to 1,757 s each on 4 vCPUs (AMD EPYC).", "r²SCAN relaxation of the glass in our DFT code, 6 runs (100 atoms): 154 to 314 s each on 16 vCPUs (AMD EPYC).", "levels of the glass in our DFT code, once with HSE06 and twice with dielectric-dependent PBE0, 6 runs (100 atoms): 286 to 358 s each on 16 vCPUs (AMD EPYC, Intel Xeon).", "melt and quench of the insulator on the channel with PET-MAD, 10 runs (240 atoms): 413 to 1,044 s each on 16 vCPUs (Intel Xeon).", "r²SCAN relaxation of the stack in our DFT code, 10 runs (240 atoms): 258 to 469 s each on 16 vCPUs (AMD EPYC, Intel Xeon)."]}